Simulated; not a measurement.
{"formula": "Ga4SnS7", "space_group": "Pc", "property": "spin–orbit splittings at the band edges", "method": {"name": "r²SCAN with spin–orbit coupling", "program": "dft", "known_error": "In our tests on 11 semiconductors with no atom heavier than tellurium, r²SCAN's split-off energies were typically 5% under the measured ones (in Carrier and Wei, arXiv:cond-mat/0403409), while its gaps are usually too narrow, and its spin splittings have had only one test against measurement (Sakano et al., arXiv:1205.3005)."}, "notes": ["The bands, and so the gap, were made self-consistent with spin–orbit coupling, with no atom moved.", "Coordinates of k are in the reciprocal axes of the conventional cell.", "The remaining notes are on the crystal's structure and ground state.", "The gap in r²SCAN is typically 20 to 30% too narrow, by our tests."], "values": {"r²SCAN_gap_without_the_coupling_eV": 2.7, "r²SCAN_gap_with_the_coupling_eV": 2.69, "valence_top_at": "zone-boundary point k = (0.5, 0, 0)", "conduction_bottom_at": "Γ", "valence_spin_splitting_meV": 0, "valence_spin_splitting_coefficient_α_eV_Å": "under 0.05", "conduction_spin_splitting_meV": 0, "conduction_spin_splitting_coefficient_α_eV_Å": "under 0.05"}, "measured": ["Measured: band gap 3.1 eV.", "Measured: band gap 3.1 eV (monoclinic)."], "structure": {"cell": {"a": 7.31, "b": 6.42, "c": 12.515, "beta": 106.36}, "sites": [["Ga", "2a", 0, 0.0605, 0], ["Ga", "2a", 0.2491, 0.4251, 0.508], ["Ga", "2a", 0.3703, 0.2469, 0.2424], ["Ga", "2a", 0.5044, 0.0726, 0.0022], ["Sn", "2a", 0.8489, 0.3677, 0.1984], ["S", "2a", 0.0916, 0.0642, 0.1915], ["S", "2a", 0.2163, 0.2435, 0.9294], ["S", "2a", 0.3629, 0.4198, 0.6924], ["S", "2a", 0.4771, 0.2628, 0.4367], ["S", "2a", 0.6029, 0.0608, 0.1935], ["S", "2a", 0.7325, 0.2586, 0.9565], ["S", "2a", 0.9626, 0.2702, 0.4358]], "relaxed_in": "r²SCAN", "starting_structure": "a measured one from the Crystallography Open Database"}, "ground_state": {"method": "r²SCAN", "program": "dft", "energy_above_hull_meV_per_atom": 0, "magnetic_order": "none"}, "notes_on_the_results": {"notes": ["Without the coupling, neither edge is a threefold level that lies clear of the other bands, so no split-off energy is given.", "Spins at the valence edge: the band's two branches lie within 1 meV of each other. Near the zone-boundary point k = (0.5, 0, 0) they have no splitting that is linear in k, or one with a coefficient under 0.05 eV Å. The fit gives about 0.019, which is too small to be resolved here.", "Spins at the conduction edge: the band's two branches lie within 1 meV of each other. Near Γ they have no splitting that is linear in k, or one with a coefficient under 0.05 eV Å. The fit gives about 0.020, which is too small to be resolved here."]}, "run_times": {"this_property": ["r²SCAN+SOC single point with band energies (24 atoms, 24 k-points, with a search for the band edges over many further k-points): 3.9 min on 16 vCPUs (AMD EPYC)."]}}